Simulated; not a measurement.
{"formula": "IrF4", "space_group": "P2_12_12_1", "property": "vacancy", "of": {"defect": "F vacancy", "site": ["F", "4a", 0.0319, 0.8622, 0.7376], "charge": 0}, "method": {"name": "r²SCAN supercell, relaxed in a fixed cell", "program": "dft", "known_error": "In 25 pure metals the vacancy's energy was 0.3 eV from the measured one on average and up to 1.1 eV off, and five vacancies other than O's in compounds with a gap were 0.2 to 1.1 eV too low; no alloy or metallic compound was checked, and of magnetic compounds only two oxides, whose O vacancies were 0.3 and 0.9 eV too high."}, "notes": ["It is in a ferromagnetic supercell of 80 atoms that repeats every 10.7 Å.", "In the compound the chemical potential of F is at most its element's, and wherever it is lower, the vacancy costs less by as much.", "Only the neutral defect was calculated, though in a crystal with a gap a charged one may cost less.", "An element's sites are numbered in the order in which the structure lists them.", "The values leave out spin–orbit coupling.", "The remaining notes are on the crystal's structure and ground state.", "With spin–orbit coupling a gap in r²SCAN is usually too narrow, so it needn't be nearer the real one than the gap without.", "The magnetic orders were compared without spin–orbit coupling, which is strong on Ir, and can change which is lowest.", "r²SCAN can choose the wrong magnetic order, or give one to a crystal that really has none."], "caution": "Some of these results are doubtful; see the notes after them.", "values": {"formation_energy_with_its_atom_put_in_its_element_eV": 3.15, "the_same_with_no_atom_moved_eV": 3.38, "element_as": "F₂ molecules", "change_of_net_moment_muB": 1.0}, "structure": {"cell": {"a": 4.98, "b": 5.502, "c": 9.152}, "sites": [["Ir", "4a", 0.1624, 0.1284, 0.1216], ["F", "4a", 0.0319, 0.8622, 0.7376], ["F", "4a", 0.0278, 0.8362, 0.2305], ["F", "4a", 0.1804, 0.0844, 0.49], ["F", "4a", 0.1784, 0.6104, 0.4982]], "relaxed_in": "r²SCAN", "starting_structure": "a calculated one from the Open Quantum Materials Database"}, "ground_state": {"method": "r²SCAN", "program": "dft", "energy_above_hull_meV_per_atom": 19, "magnetic_order": "ferromagnetic"}, "notes_on_the_results": {"notes": ["Another defect let the crystal relax to a form that is 10 meV per atom lower, so the crystal is unstable at 0 K, and these numbers are for the undistorted form.", "Of the sites that DFT relaxed, the cheapest is F1.", "Relaxing moves the nearest atom, Ir, by 0.03 Å inwards.", "The crystal's gap in r²SCAN is 0.63 eV, and the vacancy leaves 1.0 electrons in it, about 0.3 eV above the valence band.", "A learned potential (PET-OMat) gave DFT its first guesses, and found no other low minimum by pushing the atoms around this vacancy. Also relaxed: F3, 0.01 eV higher (its largest move is F's 0.24 Å); F2 from its first guess, 0.58 eV higher (its largest move is F's 0.99 Å, its shortest new contact is F–F at 2.52 Å and its highest filled level lies about 0.2 eV above the valence band); F4 from its first guess, 0.81 eV higher (its largest move is F's 0.97 Å, its shortest new contact is F–F at 2.48 Å and its highest filled level lies about 0.3 eV above the valence band); F4 from the undistorted crystal, 0.88 eV higher; F2 from the undistorted crystal, 1.38 eV higher.", "The remaining notes are on the crystal's structure and ground state.", "Another structure of this formula, one from the Materials Project in space group Fdd2, lies 19 meV per atom below the crystal.", "Without a U, the gap in r²SCAN of a compound with moments on an open d shell can be several times too narrow."]}, "run_times": {"this_property": ["The learned potential PET-OMat, relaxations of a supercell with a vacancy (79 atoms, 4 defect positions): 2.9 min on 16 vCPUs (AMD EPYC).", "r²SCAN relaxation in a fixed cell, 7 runs (16 k-points, spin-polarised): from 91 s (80 atoms, 5 steps) to 4.3 min (79 atoms, 5 steps) on 16 vCPUs, summing to 21 min.", "r²SCAN single point, 11 runs (spin-polarised): from 14 s (20 atoms, 180 k-points) to 2.6 min (79 atoms, 45 k-points) on 16 vCPUs, summing to 15 min.", "r²SCAN single point (20 atoms, 64 k-points, spin-polarised): 31 s on 4 vCPUs (Intel Xeon).", "Together these used 10 vCPU-hours.", "Its runs, timed or not, include those on the perfect crystal, but not any shared ones behind its element's energy."]}}